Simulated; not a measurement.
{"fragment": "Br", "formula": "Br", "covered_by": "Br*, 8 in the cell, or 6.5 a nm²", "face": "tetragonal MoSi₂(112)", "about": "Part of a network of reactions for the thermal atomic layer deposition of MoSi2 on itself. The slab was cut from the crystal at rev-vdW-DF2's lattice (a = 3.215, c = 7.867 Å), and is 8.3 Å thick, with its lowest 57% of atoms held and Si outermost. In rev-vdW-DF2 it had the lowest surface energy of 19 endings of 9 low-index faces that aren't polar, each in its smallest cell, at chemical potentials midway between those of the film's equilibria with its two neighbouring solids. In rev-vdW-DF2's tests of this slab with Cl, CO and an adatom, a finer k-mesh than the energies' moved an energy of adsorption by up to 0.02 eV (1.8%), a wider cell (where the site was the same) by 0.03 eV (2.3%), and more held layers by 0.09 eV (7.4%), where the percentages are of those energies' mean size. Its outer atoms shift off their symmetric places, in patterns that lie within 0.02 eV a cell of one another. The film is taken to be this form of the crystal, though it may grow in another, or be amorphous.", "method": "Plane-wave PAW DFT in our DFT code. rev-vdW-DF2 made the structures and vibrations, from starts that learned potentials proposed, and r²SCAN+rVV10, optB88-vdW and RPBE are single points on those structures. optB88-vdW is close kin to rev-vdW-DF2, so their agreement shows little. RPBE has no dispersion, so it binds large fragments too weakly, to the slab and to each other. A star marks what is adsorbed. Energies are electronic, with no zero-point energy unless they say so. PET-MAD ran with D3 dispersion. The slab is Mo24Si60, with its lowest 48 atoms held, in a cell of 1.24 nm² by 25 Å, with a dipole correction. Its k-mesh is 2×2 shifted for structures and 3×3 for energies, which are extrapolated from a Gaussian smearing of 0.2 eV. Each energy had a search for lower electronic states. rev-vdW-DF2's also tested for a magnet, and the other methods have spin only where it found one. In a bond or a structure the slab's atoms are marked (s) and the layer's (l), and z is from the slab's highest atom under the layer alone. Atoms count as bonded within 1.22 times the sum of their covalent radii plus 0.1 Å, and hollows of different stacking aren't told apart. Wavenumbers are with the slab held still, so by the reduced mass the stretch of a bond to one of its atoms is too low, by up to about half where that atom is much the lighter. The layer is held still too, so the stretch of a heavy atom's bond to one of its light atoms can be several times too low. The layer's copies are spectators, and whatever the equation names is added to them. Every structure has that same count, which stay whole on the slab but are arranged anew, and its energy is taken against the layer alone, as its own search arranged it, which needn't be the lowest way. What is added can squeeze the spectators into the rest of a small cell, which can cost more than on a wide face at this coverage. Only a metal atom that is added, bare or in a complex, may bond to spectators, and not if one of its ligands is their like. Any other bond to one counts as another species, and so as another step. Whether such a layer would form, or last at a process's temperature, isn't tested here.", "the_layer_alone_in_rev-vdW-DF2": {"copies_by_their_bonds": {"Br to 1 Si": 6, "Br to 1 Mo and 1 Si": 2}, "it_rebuilds_the_face": "It moves atoms of the slab by up to about 0.9 Å."}, "known_errors": ["Against 9 binding energies of H, O and small molecules on Ru, Rh and Ir, derived from measurements, the mean absolute error was 0.33 eV (29% of the mean size) in rev-vdW-DF2, 0.49 (43%) in r²SCAN+rVV10, 0.33 (29%) in optB88-vdW and 0.29 (25%) in RPBE. In rev-vdW-DF2, all of them were too strong. RPBE's error is mostly that of NH₃ and two alkanes, which it binds too weakly or not at all. In rev-vdW-DF2, 7 differences between them of over 0.2 eV (0.61 on average) were 25% off, and 100% had the right sign. So rev-vdW-DF2 missed our pass mark (0.2 eV and 25%, with differences under 50% off and 85% right in sign). Trends between faces are barely tested. No measured case had a halogen, a precursor or a large ligand, or was on Mo or a compound.", "That check is of clean faces. Among spectators only two values were checked, water's binding among O on Ru and CO's barrier to burning among O on Rh (with 0.44 of a layer, against the measured 0.5), and the mean absolute error was 0.18 eV (20% of the mean size) in rev-vdW-DF2, 0.33 (37%) in r²SCAN+rVV10, 0.18 (21%) in optB88-vdW and 0.27 (30%) in RPBE. These are too few for a pass.", "A lower arrangement may exist. A fragment that is no step's reactant has seldom had such a start.", "Of 161 random states and tops on covered faces, a search twice as long from another seed found one lower by over 0.1 eV for 29 (18%), by 1.12 eV at most, and only a higher one for 25. It found one for 1 of the 2 that had none.", "In 14 random cases with no spin in the narrower cells, VASP's r²SCAN+rVV10 gave the saddles' heights over their two ends within 0.008 eV of this program's on average (1.0% of their mean size), and 0.04 eV at worst."], "search": "The learned potential PET-MAD relaxed 124 starts, and then 64 changes to the lowest. Some were set aside, as it bonded to a spectator (4 starts). Another learned potential relaxed the lowest again. DFT relaxed 3 of the proposed structures.", "reaction": "Br(g) → Br*", "its_energy_eV": {"covered": {"rev-vdW-DF2": -2.7, "r²SCAN+rVV10": -2.8, "optB88-vdW": -2.76, "RPBE": -1.87, "range": "0.93 eV, 37% of their mean size (0.10 eV without RPBE)", "signs": "agree"}, "clean": {"rev-vdW-DF2": -3.25, "r²SCAN+rVV10": -3.37, "optB88-vdW": -3.26, "RPBE": -2.89}}, "rise_from_the_clean_face_eV": {"rev-vdW-DF2": 0.55, "r²SCAN+rVV10": 0.56, "optB88-vdW": 0.49, "RPBE": 1.02, "range": "0.53 eV, 81% of their mean size (0.07 eV without RPBE)", "signs": "agree"}, "in_rev-vdW-DF2": {"bonded": "Br to 1 Mo and 1 Si", "bonded_on_the_clean_face": "Br to 1 Si", "bonds_to_the_slab_Å": {"Br1–Si(s)": [2.35], "Br1–Mo(s)": [2.7]}, "bader_charge_e": -0.54, "work_function_eV": {"the_layer_alone": 5.46, "with_it": 5.35}, "wavenumbers_cm-1": "69 137 173", "to_the_nearest_spectators_Å": ["Br1–Br(l) 3.49", "Br1–Br(l) 3.63", "Br1–Br(l) 4.05"], "structure_Å": "Br1 0.00 0.00 1.09; Mo(s) 0.87 0.79 -1.35; Si(s) -1.14 -2.02 0.67; Br(l) -0.97 -2.94 2.70; Br(l) 2.55 2.33 2.19; Br(l) -3.84 -0.57 2.25"}, "notes_on_the_results": {"doubts": ["Br*, with the layer, moves an atom of the slab by about 1.49 Å, so it doesn't simply lie on the face as that was cut."]}, "run_times": ["a search for a fragment's layers with the learned potential PET-MAD (102 atoms): 2,178 s on 16 vCPUs (AMD EPYC).", "anneals by molecular dynamics, and relaxations with a learned potential, and not DFT (92 atoms): 84 s on one shared H100.", "relaxations with a learned potential, and not DFT, 2 runs (92 to 93 atoms): 2 to 3 s each on one shared H100.", "rev-vdW-DF2 relaxation of a slab in our DFT code, 8 runs (92 to 93 atoms): 53 to 125 s each on 16 vCPUs (AMD EPYC, Intel Xeon).", "rev-vdW-DF2 single point on a slab in our DFT code, with a search for lower electronic states, 4 runs (92 to 93 atoms): 25 to 304 s each on 16 vCPUs (AMD EPYC, Intel Xeon).", "a search for a fragment's poses with the learned potential PET-MAD (85 atoms): 73 s on 16 vCPUs (AMD EPYC).", "a search for a fragment's poses among spectators with the learned potential PET-MAD (93 atoms): 385 s on 16 vCPUs (AMD EPYC).", "r²SCAN+rVV10 single point on a slab in our DFT code, with a search for lower electronic states, 2 runs (92 to 93 atoms): 110 to 128 s each on 16 vCPUs (AMD EPYC).", "optB88-vdW single point on a slab in our DFT code, with a search for lower electronic states, 2 runs (92 to 93 atoms): 46 to 49 s each on 16 vCPUs (AMD EPYC).", "RPBE single point on a slab in our DFT code, with a search for lower electronic states, 2 runs (92 to 93 atoms): 28 to 37 s each on 16 vCPUs (AMD EPYC).", "rev-vdW-DF2 force constants of an adsorbate by finite differences in our DFT code (93 atoms): 57 s on 16 vCPUs (AMD EPYC)."]}